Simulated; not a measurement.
{"formula": "Zr3AgN", "space_group": "Pm-3m", "property": "optical response and colour of a metal", "method": {"name": "r²SCAN", "program": "dft", "known_error": "In our tests on 21 metals, its reflectance near 633 nm missed the measured one by 4 percentage points in the median, but by 19 to 28 in copper, TiN and AuAl₂, and in an earlier test by 38 in VN."}, "notes": ["The spectrum is that of independent particles, without local fields or spin–orbit coupling. The free electrons' damping isn't calculated, but taken as 0.1 eV. The transitions between bands are smeared by 0.1 eV, and their lifetimes, which would smooth peaks and dips, are left out.", "A reflectance is a flat surface's at normal incidence, and the colour is that of its mirror reflection in daylight. They and ε are means over polarisations. The film is free-standing and has that mean ε, and the sunlight is AM1.5G. The sphere is far smaller than the wavelength, and a value for a range is a mean over photon energy. The dip is the lowest clear local minimum from 390 to 750 nm, and its place is only rough.", "r²SCAN puts the filled d bands of Ag too high, so any transitions from them begin too low, in a true metal by some tenths of an eV.", "The lowest plasmon is taken as the first energy at which ε₁ rises through zero with an ε₂ under 2, or under 5 if that zero is sharp. The strongest peak of energy loss can lie far higher. Over 8 eV ε₁ often grazes zero, so the plasmon can be many eV wide, and another zero could have counted. Its energy hasn't been tested against measurement."], "caution": "The crystal's structure or ground state is in some doubt; see the notes after the results.", "structure": {"cell": {"a": 4.466}, "sites": [["Zr", "3c", 0, 0.5, 0.5], ["Ag", "1a", 0, 0, 0], ["N", "1b", 0.5, 0.5, 0.5]], "relaxed_in": "r²SCAN", "starting_structure": "a calculated one from the Alexandria database"}, "values": {"unscreened_plasma_energy_of_free_electrons_eV": 4.05, "lowest_plasmon_eV": 13.79, "interband_onset_eV": null, "reflectance_percent": {"450 nm": 51, "550 nm": 50, "633 nm": 50, "650 nm": 51}, "permittivity_at_633_nm": {"ε1": 2.0, "ε2": 18}, "dip_in_reflectance": {"wavelength_nm": 580, "reflectance_percent": 46}, "interband_ε2": {"0.5 eV": 3.1, "0.75 eV": 23, "1 eV": 24, "1.25 eV": 22, "1.5 eV": 21, "2 eV": 17, "3 eV": 14, "5 eV": 5.7}, "colour_CIELAB": {"L*": 76, "a*": -3, "b*": -2, "C*": 4}, "sunlight_absorbed_by_an_opaque_piece_percent": 47, "daylight_through_a_10_nm_film_percent": 23, "absorption_of_a_small_sphere_in_water_um2_per_um3": {"400 to 700 nm": 14, "700 to 1350 nm": 5.4}, "mean_interband_ε2_from_800_to_2500_nm": 20}, "ground_state": {"method": "r²SCAN", "program": "dft", "energy_above_hull_meV_per_atom": 55, "magnetic_order": "none"}, "notes_on_the_results": {"notes": ["The mean ε₁ first rises through zero at 0.63 eV, but with an ε₂ of 15 that is too damped to count as a plasmon. The lowest zero that is sharp, or has little loss, is the plasmon at 13.79 eV.", "Up to 8 eV, the mean ε₂ of the transitions between bands has 5 peaks, of which the lowest in energy and the most prominent are 24 at 1.0 eV, 23 at 2.4 eV, 11 at 3.9 eV and 9.2 at 5.3 eV. It is already over 1 at 0.3 eV, the lowest energy that is looked at, so no onset is given. A clear window, in which it stays under 1 just above the plasmon, is looked for only where the plasmon lies under 5 eV.", "Between 0.5 and 5 eV, a small sphere of it in water absorbs with its most prominent peak at 4.40 eV, where its cross-section for each volume is 64 μm² per μm³ and ε is −0.46 + 5.7i. The sphere's plasmon needs ε₁ near −3.5 and a small ε₂.", "The remaining notes are on the crystal's structure and ground state.", "The crystal lies 55 meV per atom above another structure of this formula, one from Alexandria in space group Cmcm."]}, "run_times": {"this_property": ["r²SCAN single point with independent-particle optics (5 atoms, 686 k-points, 73 bands, k·p interpolation between the k-points): 32 s on 4 vCPUs (Intel Xeon)."]}}